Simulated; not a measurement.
{"formula": "KAsF6", "space_group": "R-3m", "property": "point defect", "of": {"defect": "Si on As's site"}, "method": {"name": "r²SCAN supercell at one k-point, searched from several starting structures in PBEsol, relaxed in VASP, given its energies by single points in our DFT code, corrected for its size, and set against HSE06's band edges", "program": "VASP 6.6.1 for the supercells' structures, with our DFT code for their energies, our DFT code for the band edges and the permittivity, and pydefect 0.10.1 for the correction", "known_error": "Twenty-four acceptors' levels were 0.26 eV from measured ones on average, and mostly too deep, and localised holes were up to 0.8 eV too deep; formation energies were 0.5 eV off for Schottky and Frenkel pairs, nearly all in halides, and a like calculation of neutral oxygen vacancies was 0.8 eV off. All those tests but the oxygen vacancies' had VASP's energies for the supercells, and not our DFT code's. The cells weren't relaxed again in our DFT code, which would usually change the energies only slightly. A capture's relaxation and emission peak are more sensitive to that."}, "notes": ["Charges from +1 to −1 were calculated, in a supercell of 64 atoms whose images lie 9.8 Å apart. There, at one mean-value k-point, away from Γ, VASP relaxed eleven defect structures with PBEsol, and then, with r²SCAN, the best at each charge that the defect held. A relaxation stops, often at its first step in the second functional, once it is predicted to gain under 4 meV more in the first or 8 meV in the second, and that gain is counted. One that runs out of steps may have up to 50 meV left. The size correction (after Kumagai and Oba) uses a static permittivity of 4.6 to 5.3 by axis.", "The remaining notes are on the crystal's structure and ground state.", "A measured crystal that otherwise matches it is reported with a distortion to a lower symmetry, which the calculated one lacks.", "The gap of a halide in r²SCAN is typically 25 to 35% too narrow, by our tests."], "caution": "Some of these results are doubtful; see the notes after them.", "values": {"host_band_gap_eV": 7.96, "stable_charges": [0, -1], "further_charges_may_be_stable": true, "transition_levels": [{"charges": "0/-1", "above_valence_band_eV": 3.91, "below_conduction_band_eV": 4.05, "kind": "hole localised at the defect"}], "formation_energy_with_fermi_level_at_valence_band_top_eV": {"+1": null, "0": 0.08, "-1": 3.99}, "formation_energy_with_fermi_level_in_mid_gap_eV": 0.01, "growth_for_these_energies": {"favours_the_defect": "most", "chemical_potentials_from_elements_at_0_K_eV": {"Si": -12.54, "As": -8.76}, "in_equilibrium_with": ["F₂ gas at 1000 K and 1 bar", "solid SiF₄ from the Materials Project", "solid K₂SiF₆ from the Materials Project"]}, "unpaired_electrons": {"0": 1, "-1": 0}, "capture_of_a_carrier": {"charge_before": 0, "captures": "electron", "zero_phonon_line_eV": 4.05, "relaxation_energy_eV": 2.63, "mean_phonon_energy_meV": 64, "huang_rhys_factor": 41.2, "classical_barrier_to_nonradiative_capture_eV": 0.19, "emission_peak_if_radiative_eV": 1.42, "emission_width_at_300_K_eV": 1.05}}, "structure": {"cell": {"a": 7.376, "c": 7.153}, "sites": [["K", "3a", 0, 0, 0], ["As", "3b", 0, 0, 0.5], ["F", "18h", 0.1104, 0.8896, 0.6424]], "relaxed_in": "r²SCAN", "starting_structure": "a calculated one from the Materials Project"}, "ground_state": {"method": "r²SCAN", "program": "our DFT code", "energy_above_hull_meV_per_atom": 0, "magnetic_order": "none"}, "notes_on_the_results": {"notes": ["Aligned by the mean electrostatic potential, HSE06's valence-band top lies 1.17 eV below r²SCAN's, and its conduction-band bottom 0.51 eV above r²SCAN's, whose gap is 6.28 eV with the supercell's settings. Unless it is said below, a deep level stays put while those edges move, so its depth changes by that edge's shift.", "The formation energies and levels are from single points in our DFT code with r²SCAN, at the same k-point, on the structures that VASP relaxed: the perfect cell's and the defect's at charges of +1, 0 and −1, and also as the trapped hole distorts it. The elements' energies are our DFT code's too, as the chemical potentials are. The structures, the spins, the orbitals that decide which states count and the relaxation that follows a capture are VASP's. So are r²SCAN's own gap and band edges above, and the energy by which the perfect crystal traps a carrier, which therefore compares only roughly with the energies here.", "At the level (0/−1) the hole is localised on a pair of F that were 2.41 Å apart. Its energy is taken from the orbital that it empties, in the distorted cell with that orbital filled, since r²SCAN would spread it out, and moves with the valence-band top from r²SCAN to HSE06. It isn't known whether the defect can turn positive, since no starting structure put a second hole into the first one's distortion.", "At a charge of −1, it has 6 F at 1.70 Å, where As had 6 F at 1.74 Å. At a charge of 0 the defect has the localised hole. It is shared by two F, which close from 2.41 to 1.96 Å and hold 55% and 43% of its orbital.", "At a charge of +1 it or the atoms near it can rearrange, but the best such structure that was found didn't come out stable: it has 4 F at 1.56 Å, where As had 6 F at 1.74 Å (of which 2 F are now 2.96 to 2.99 Å away), and lies 0.7 Å off the site, and 2 F atoms have moved 1.0 to 1.2 Å off their sites, and two F have formed a bond of 1.42 Å.", "At a charge of 0 the defect can capture an electron from the conduction-band bottom, which frees 4.05 eV. The atoms then move, by 4.2 amu^½ Å in mass-weighted distance, and give 2.63 eV to phonons, so the emission peaks at 1.42 eV. Of that relaxation, 0.72 eV is the correction for the cell's size, mostly for the ions' polarisation beyond it. The motion and its forces are only those within the cell. By the forces that set off that motion, the phonons' mean energy is 64 meV, and so the Huang–Rhys factor is 41. That makes the band 0.96 eV wide at half its height in the cold, and 1.05 eV at 300 K. The two states' parabolas cross 0.19 eV up, which is the classical barrier to capture without light. Any error in HSE06's gap passes into these energies. Stiff modes rule the phonons' mean energy, so the Huang–Rhys factor is a lower bound. The electron is taken from its band's edge, though by this method it first traps itself in this crystal, by 1.80 eV, which would lower the zero-phonon line by as much. In our tests in GaN, this method's emission peaks were 0.15 to 0.9 eV too low.", "By this method a hole also traps itself in the perfect crystal, by 1.40 eV, so no more than the rest of its depth binds it to the defect.", "F₂ is taken as no richer than at 1000 K and 1 bar, and all else is at 0 K. With the Fermi level less than 3.97 eV below the conduction-band bottom its energy is below zero, so it would form until it had pushed the Fermi level back.", "Only the nearest neighbours are listed, so longer bonds may be left out. HSE06 often makes so wide a gap too narrow, by a few tenths of an eV or, in the widest, by over 2 eV, so levels may lie further from one edge or both than is given, and one just inside the true gap may be missed. The edges' error also passes into the formation energies of charged states, and of those with a shallow or localised carrier.", "Another form of this crystal is 2 meV per atom lower, so this one may be unstable to a distortion that this supercell can't hold.", "With two or more holes, this defect may have a lower structure than the search found, since the atoms around it can then bond or move in more ways than were tried. So the values that this is likeliest to change aren't given, and the others are for the structures that were found."]}, "run_times": {"this_property": ["Our DFT code, r²SCAN single point (8 atoms, 100 k-points): 7 s on 4 vCPUs (AMD EPYC).", "Our DFT code, HSE06 single point (8 atoms, 54 k-points): 8 s on 16 vCPUs (AMD EPYC).", "Our DFT code, r²SCAN single point with band energies (8 atoms, 160 k-points, bands at 4 k-points): 10 s on 4 vCPUs (AMD EPYC).", "Our DFT code, r²SCAN DFPT Γ-point phonons, permittivity and Born charges with their ground state (8 atoms, 100 k-points, further k-points of its own for the field's response): 16 s on 16 vCPUs (AMD EPYC).", "pydefect, finite-size charge corrections, 18 runs: 2 to 4 s each on 4 vCPUs (AMD EPYC), summing to 45 s.", "Our DFT code, r²SCAN single point, 5 runs (64 atoms, 1 k-point): from 16 s (charged cell) to 42 s (spin-polarised) on 4 vCPUs (Intel Xeon), summing to 1.9 min.", "Our DFT code, r²SCAN single point with band energies (8 atoms, 160 k-points, bands at 18 k-points): 8 s on 4 vCPUs (Intel Xeon).", "Its runs, timed or not, include those on the perfect crystal, and any on an element, but not those behind its hull of competing phases."]}}